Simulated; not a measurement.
{"formula": "Pd6Cu5Sb", "space_group": "Cmmm", "property": "Mössbauer parameters", "of": {"nucleus": "121Sb"}, "method": {"name": "r²SCAN", "program": "dft", "known_error": "In our tests its isomer shifts missed 16 measured ones by 0.5 mm/s on average, and its quadrupole couplings missed 83 measured ones of various elements, three of them Sb's, by 10% in the median."}, "notes": ["The parameters are for atoms at rest. Velocities are for the γ ray of 37.13 keV. The coupling is eQVzz, for the ground level's tabulated quadrupole moment Q of −543 mb (Stone, IAEA, INDC(NDS)-0833, 2021).", "The isomer shift is against InSb, from the density at the nucleus by a straight line that is fitted to the measured shifts of 16 sites. In our tests that line put InSb itself at +0.47 mm/s, and not at zero. How well it ranks similar crystals hasn't been tested.", "Spin–orbit coupling is left out, which can move the gradients at and beside Sb. In our tests it moved some heavy elements' by next to nothing, and Bi's in Bi₂Se₃ by over half."], "values": {"sites": {"Sb": {"isomer_shift_mm_per_s": 1.96, "quadrupole_coupling_mm_per_s": 3.09, "Vzz_1e21_V_per_m2": -7.05, "asymmetry": 0.11, "Vzz_axis": "along c"}}}, "structure": {"cell": {"a": 4.091, "b": 12.208, "c": 6.701}, "sites": [["Pd", "4k", 0, 0, 0.2425], ["Pd", "8n", 0, 0.3327, 0.2431], ["Cu", "2b", 0.5, 0, 0], ["Cu", "4i", 0, 0.1678, 0], ["Cu", "4j", 0, 0.1754, 0.5], ["Sb", "2c", 0.5, 0, 0.5]], "relaxed_in": "r²SCAN", "starting_structure": "a calculated one from the Open Quantum Materials Database"}, "ground_state": {"method": "r²SCAN", "program": "dft", "energy_above_hull_meV_per_atom": 0, "magnetic_order": "none"}, "notes_on_the_results": {"notes": ["By Löwdin's projections, Sb's valence shell holds 1.55 s and 3.34 p electrons, of which the p orbital along the axis of Vzz holds 1.14 electrons, and the two across it 1.10 each on average. These counts move charge from anions to cations, so they compare only between sites with like neighbours, and to about 0.03 electron. In our tests an imbalance of under 0.2 electron followed the gradient poorly. In a few test crystals an s electron was worth about −19 mm/s of shift, and a p electron +1."]}, "run_times": {"this_property": ["r²SCAN single point with electric field gradients (12 atoms, 1,120 k-points): 28 s on 16 vCPUs (AMD EPYC).", "r²SCAN single point with electric field gradients (12 atoms, 480 k-points): 55 s on 4 vCPUs (AMD EPYC).", "r²SCAN single point (12 atoms, 480 k-points): 70 s on 4 vCPUs (AMD EPYC).", "Together these used 16 vCPU-minutes."]}}